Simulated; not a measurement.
{"formula": "YScIn", "space_group": "P6_3/mmc", "property": "electric field gradients and quadrupole couplings", "method": {"name": "r²SCAN", "program": "dft", "known_error": "In our tests on 74 crystals, none a known magnet or with a U, 83 quadrupole couplings lay typically 10% from the measured ones, but small ones can be far off, and in four salts with nearly degenerate d orbitals Fe's Mössbauer splittings were mostly 1.6 to 3 times too large."}, "notes": ["The gradients are for atoms at rest. Vzz is the tensor's principal value of largest size. A coupling is the size of eQVzz/h, for the isotope's tabulated quadrupole moment Q (Stone, IAEA, INDC(NDS)-0833, 2021).", "Spin–orbit coupling is left out, which can move the gradients at and beside In. In our tests it moved some heavy elements' by next to nothing, and Bi's in Bi₂Se₃ by over half.", "The gradients are those of the magnetic state, whose order, uneven filling of the orbitals or slight distortion can give a site a gradient or an asymmetry that the structure's symmetry forbids. Where it makes a site's atoms differ, the largest is given. An NQR line leaves out the hyperfine field of that order, which would split it."], "caution": "Some of these results are doubtful; see the notes after them.", "structure": {"cell": {"a": 5.158, "c": 6.71}, "sites": [["Y", "2a", 0, 0, 0], ["Sc", "2c", "1/3", "2/3", 0.25], ["In", "2d", "1/3", "2/3", 0.75]], "relaxed_in": "r²SCAN", "starting_structure": "a calculated one from the Alexandria database"}, "values": {"sites": {"Y": {"Vzz_1e21_V_per_m2": -2.64, "asymmetry": 0.0}, "Sc": {"Vzz_1e21_V_per_m2": 2.51, "asymmetry": 0.0, "isotope": "45Sc", "quadrupole_coupling_size_MHz": 13.3, "highest_NQR_line_MHz": 2.86}, "In": {"Vzz_1e21_V_per_m2": 6.15, "asymmetry": 0.0, "Vzz_axis": "along c", "isotope": "115In", "quadrupole_coupling_size_MHz": 115, "highest_NQR_line_MHz": 19.1}}}, "ground_state": {"method": "r²SCAN", "program": "dft", "energy_above_hull_meV_per_atom": 18, "magnetic_order": "ferromagnetic"}, "notes_on_the_results": {"notes": ["By Löwdin's projections, In's p orbital along the axis of Vzz holds 0.92 electrons, and the two across it 0.99 each on average. These counts move charge from anions to cations, so they compare only between sites with like neighbours, and to about 0.03 electron. In our tests an imbalance of under 0.2 electron followed the gradient poorly.", "At Y and Sc, a coarser mesh of k-points may change the gradient by up to a quarter, or by 0.04 × 10²¹ V/m² where it is small.", "The remaining notes are on the crystal's structure and ground state.", "DFT often gives a metal weak moments that the real one lacks, so this one's may not be real."]}, "run_times": {"this_property": ["r²SCAN single point with electric field gradients, 2 runs (6 atoms, spin-polarised): 29 s (1,470 k-points) and 42 s (3,072 k-points) on 16 vCPUs (AMD EPYC).", "r²SCAN single point (6 atoms, 800 k-points, spin-polarised): 50 s on 4 vCPUs (AMD EPYC).", "Together these used 22 vCPU-minutes."]}}